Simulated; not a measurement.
{"formula": "H3PO4", "space_group": "P2_1/c", "property": "relaxed structure and ground state", "method": {"name": "PBEsol", "program": "VASP 6.6.1", "in_general": "The crystal is relaxed with density functional theory in VASP, a plane-wave PAW code, using PBEsol, a GGA functional, with spin. DFT starts from a learned potential's guess (PET-MAD or PET-OMat) where that lies near the starting structure, and from the starting structure too where the guess goes far. A few collinear magnetic orders are tried wherever a moment survives, and the relaxation keeps the starting symmetry unless such an order lowers it. All this is at 0 K, for perfectly ordered crystals, without zero-point energy, spin–orbit coupling, a Hubbard U or long-range dispersion forces. VASP gives the energies, forces and stresses, and our own optimiser moves the atoms and the cell, with the stress corrected for the finite cutoff."}, "structure": {"cell": {"a": 5.935, "b": 4.717, "c": 12.114, "beta": 97.9}, "sites": [["H", "4e", -0.0026, 0.1379, 0.3173], ["H", "4e", 0.2211, 0.0807, 0.9258], ["H", "4e", 0.3745, -0.0159, 0.6724], ["P", "4e", 0.2901, 0.6768, 0.8514], ["O", "4e", 0.1638, 0.1107, 0.3624], ["O", "4e", 0.2242, 0.6935, 0.236], ["O", "4e", 0.2274, 0.6264, 0.4459], ["O", "4e", 0.4517, 0.1195, 0.622]], "relaxed_in": "PBEsol", "starting_structure": "a calculated one from the Materials Project", "before_relaxation": {"space_group": "P2_1/c", "cell": {"a": 5.748, "b": 4.732, "c": 11.495, "beta": 95.8}, "sites": [["H", "4e", 0.0158, 0.1349, 0.3232], ["H", "4e", 0.2243, 0.0757, 0.9522], ["H", "4e", 0.3652, 0.0075, 0.6711], ["P", "4e", 0.2914, 0.6886, 0.8609], ["O", "4e", 0.1715, 0.1027, 0.3732], ["O", "4e", 0.2171, 0.6781, 0.2443], ["O", "4e", 0.2274, 0.6299, 0.4655], ["O", "4e", 0.4427, 0.1413, 0.618]]}}, "values": {"volume_Å3_per_atom": 10.5, "density_g_per_cm3": 1.94, "formation_energy_eV_per_atom": -1.627, "band_gap_eV": 6.04, "least_direct_gap_eV": 6.04, "magnetic_order": "none"}, "notes_on_the_results": {"notes": ["Relaxed H₃PO₄: space group P2_1/c, 32 atoms in the primitive cell, 10.50 Å³ per atom, 1.94 g/cm³", "Neighbours: H1 has 2 O at 1.07 and 1.41 Å (175° apart). H2 and H3 have 1 O at 1.01 to 1.03 Å, and face 1 O at 1.51 to 1.66 Å (O–H···O 164 to 170°). P has 4 O (1 at 1.53, 1 at 1.55 and 2 at 1.56 Å). O1, O3 and O4 have 1 H at 1.01 to 1.07 Å and 1 P at 1.55 to 1.56 Å. O2 has 1 H at 1.41 Å and 1 P at 1.53 Å.", "The strongest bonds, judged by their lengths, form chains, and the shortest contact between those is H–O at 1.51 Å. Between atoms other than H it is O–O at 2.53 Å.", "Formation energy: −1.627 eV per atom, from H₂ molecules, black P (space group Cmce; measured enthalpies usually start from red P or else from white P, which lies higher) and O₂ molecules.", "Magnetism: no moments survive from a start with parallel spins.", "Band gap (PBEsol): 6.04 eV, direct, at Γ."]}, "run_times": {"this_calculation": ["The learned potential PET-MAD, first guess at the structure, which DFT may not use (32 atoms): 15 s on 4 vCPUs (Intel Xeon).", "VASP, PBEsol single point (32 atoms, 18 k-points, spin-polarised, light settings): 48 s on 32 vCPUs (AMD EPYC).", "The learned potential PET-OMat, finite-difference Hessian to precondition DFT's relaxation, 2 runs (32 atoms): 11 to 13 s each on 4 vCPUs (Intel Xeon).", "VASP, PBEsol relaxation, 2 runs (32 atoms): 3.0 min (64 k-points, 3 steps) and 3.3 min (18 k-points, 9 steps) on 32 vCPUs (Intel Xeon).", "VASP, PBEsol single point with band energies (32 atoms, 32 k-points, bands at 93 k-points): 3.1 min on 32 vCPUs (AMD EPYC).", "Together these used 5.5 vCPU-hours."]}}